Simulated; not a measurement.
{"formula": "Ca4SbNTe", "space_group": "Cmcm", "property": "Bader charges", "method": {"name": "r²SCAN+rVV10, with Bader's analysis of the density", "program": "our DFT code", "known_error": "In our tests on over 100 crystals, our DFT code's and VASP's mean charges of an element differed by 0.01 e in the median, and by about 0.3 e at most, in perchlorates, where our DFT code's match a calculation with all the electrons."}, "notes": ["Sites are numbered by element in the order of the structure's list, and are given only where an element's atoms differ by 0.05 e or more.", "A Bader charge is not an oxidation state: in a salt it's usually smaller, and in an alloy it also counts how the atoms share the space.", "Our own script averages the atoms' charges, and gives any maximum of the density on a bond between two like atoms of a non-metal or metalloid to those atoms.", "The values leave out spin–orbit coupling.", "The remaining notes are on the crystal's structure and ground state.", "Without spin–orbit coupling, a narrow gap in r²SCAN+rVV10 of a compound of Sb, Te, Hg or Tl can be too wide as well as too narrow.", "With spin–orbit coupling a gap in r²SCAN+rVV10 is usually too narrow, so it needn't be nearer the real one than the gap without."], "values": {"mean_charges_e": {"Ca": 1.41, "Sb": -2.06, "N": -2.03, "Te": -1.56}, "charges_of_unlike_sites_e": {"Ca1": 1.44, "Ca2": 1.43, "Ca3": 1.38}, "mean_basin_volumes_Å3": {"Ca": 14.3, "Sb": 53.8, "N": 19.0, "Te": 50.0}}, "structure": {"cell": {"a": 6.736, "b": 15.875, "c": 6.74}, "sites": [["Ca", "4c", 0, 0.0919, 0.25], ["Ca", "4c", 0, 0.403, 0.25], ["Ca", "8d", 0.25, 0.25, 0], ["Sb", "4c", 0, 0.8916, 0.25], ["N", "4c", 0, 0.2513, 0.25], ["Te", "4c", 0, 0.606, 0.25]], "relaxed_in": "r²SCAN+rVV10", "starting_structure": "a calculated one from the Alexandria database"}, "ground_state": {"method": "r²SCAN+rVV10", "program": "our DFT code", "energy_above_hull_meV_per_atom": 26, "magnetic_order": "none"}, "run_times": {"this_property": ["Our DFT code, r²SCAN+rVV10 single point with Bader charges (14 atoms, 120 k-points): 33 s on 4 vCPUs (AMD EPYC)."]}}